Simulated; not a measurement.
{"formula": "(H3O)C2O2Cl2F·5H2O", "space_group": "P-1", "property": "orbital make-up of the electronic states", "method": {"name": "r²SCAN+rVV10, with Löwdin's projections of the states", "program": "our DFT code", "known_error": "In our tests on 61 crystals, our DFT code and VASP agreed within 0.05 eV on a centre and 1 point on a share nine times in ten, but another choice of orbitals often changes a share by 10 to 60% of itself, and typically moves a centre by 0.1 eV, or by 0.3 for an early metal's d and 0.7 for a metal's p."}, "notes": ["Our DFT code projects the states on free atoms' orbitals, made orthogonal by Löwdin's method, and our own script averages over energy, so counts and shares are approximate.", "A shell's centre is the mean energy of the middle 80% of its filled states, over all its element's atoms, and its marks are the means around their 10% and 90% points. Its count includes its share of the bonds, so a formally empty shell has one too.", "Energies are from the valence-band top, and states are counted down to −12 eV. A shell may have gaps between its marks, so its centre is a mean and needn't be a level. Weight in a distant band can pull a mark far out, and the centre too.", "The shares of the highest filled and the lowest empty state are means over any states that are degenerate with them. Those within 0.3 eV can differ, since a flatter band nearby can outweigh that state.", "The rest of the states lies in shells that aren't named, such as most elements' outer s, or in no orbital, as between the atoms.", "The remaining notes are on the crystal's structure and ground state.", "In a crystal of molecules, the gap in r²SCAN+rVV10 was typically 35 to 45% narrower than by G₀W₀ in our tests."], "caution": "Some of these results are doubtful; see the notes after them.", "values": {"filled_shells": {"C 2p": {"electrons_per_atom": 1.9, "centre_eV": -5.97, "lower_mark_eV": -10.0, "upper_mark_eV": -2.2}, "H 1s": {"electrons_per_atom": 0.4, "centre_eV": -6.55, "lower_mark_eV": -7.7, "upper_mark_eV": -3.7}, "O 2p": {"electrons_per_atom": 4.9, "centre_eV": -3.22, "lower_mark_eV": -7.1, "upper_mark_eV": -0.5}, "Cl 3p": {"electrons_per_atom": 5.1, "centre_eV": -1.93, "lower_mark_eV": -5.8, "upper_mark_eV": -0.5}, "F 2p": {"electrons_per_atom": 5.3, "centre_eV": -5.2, "lower_mark_eV": -8.9, "upper_mark_eV": -2.6}}, "shares_within_0.3_eV_of_the_valence_band_top_percent": {"O 2p": 72, "Cl 3p": 18, "C 2p": 5, "F 2p": 2, "H 1s": 1, "the rest": 3}, "shares_within_0.3_eV_of_the_conduction_band_bottom_percent": {"C 2p": 36, "Cl 3p": 24, "O 2p": 18, "H 1s": 2, "F 2p": 1, "the rest": 18}, "shares_of_the_highest_filled_state_percent": {"O 2p": 69, "Cl 3p": 18, "C 2p": 5, "F 2p": 4, "the rest": 3}, "shares_of_the_lowest_empty_state_percent": {"C 2p": 34, "Cl 3p": 27, "O 2p": 15, "H 1s": 2, "F 2p": 1, "the rest": 21}}, "structure": {"cell": {"a": 8.389, "b": 8.762, "c": 8.677, "alpha": 90.42, "beta": 61.37, "gamma": 69.73}, "sites": [["C", "2i", 0.1103, 0.1521, 0.209], ["C", "2i", 0.2048, 0.9612, 0.1969], ["H", "2i", 0.021, 0.5746, 0.2355], ["H", "2i", 0.1449, 0.0497, 0.6906], ["H", "2i", 0.1587, 0.6712, 0.1751], ["H", "2i", 0.2794, 0.1499, 0.6178], ["H", "2i", 0.2908, 0.383, 0.5186], ["H", "2i", 0.2985, 0.3791, 0.6987], ["H", "2i", 0.3032, 0.4438, 0.2509], ["H", "2i", 0.3076, 0.4537, 0.9461], ["H", "2i", 0.3621, 0.9773, 0.7231], ["H", "2i", 0.4801, 0.4606, 0.2537], ["H", "2i", 0.4824, 0.0212, 0.1954], ["H", "2i", 0.5072, 0.1976, 0.2227], ["H", "2i", 0.4958, 0.2944, 0.8124], ["O", "2i", 0.1099, 0.8791, 0.1979], ["O", "2i", 0.1616, 0.558, 0.1684], ["O", "2i", 0.2362, 0.3524, 0.6362], ["O", "2i", 0.2847, 0.0352, 0.626], ["O", "2i", 0.3649, 0.9119, 0.1941], ["O", "2i", 0.4012, 0.3917, 0.2876], ["O", "2i", 0.4056, 0.4046, 0.8175], ["O", "2i", 0.4248, 0.928, 0.81], ["Cl", "2i", 0.0391, 0.7953, 0.8884], ["Cl", "2i", 0.0312, 0.7507, 0.5583], ["F", "2i", 0.2537, 0.2102, 0.1259]], "relaxed_in": "r²SCAN+rVV10", "starting_structure": "a calculated one from the Materials Project"}, "ground_state": {"method": "r²SCAN+rVV10", "program": "our DFT code", "energy_above_hull_meV_per_atom": 96, "magnetic_order": "none"}, "notes_on_the_results": {"notes": ["What a shell has below the lowest energy that is counted, as in the 2s bands of N, O and F, is left out, so its count can be short. That limit may run through a band here, so the marks and centres of C 2p may depend on it."]}, "run_times": {"this_property": ["Our DFT code, r²SCAN+rVV10 single point with density of states (52 atoms, 48 k-points, 448-point k-mesh for the density of states): 85 s on 16 vCPUs (AMD EPYC)."]}}